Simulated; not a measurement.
{"formula": "SrZrO3", "space_group": "P4mm", "property": "dielectric response", "method": {"name": "r²SCAN perturbation theory, at 0 K", "program": "dft", "known_error": "In our tests against measurements, in r²SCAN, electronic permittivities under 5, in transition metals' compounds, were typically 10% off (4 crystals), and static ones over 40 were from 6 to 130% too high, the largest worst (8, mostly measured at room temperature)."}, "notes": ["The indices and the reflectance, at normal incidence, hold well below the gap and above the vibrations, and the polarisability is by Clausius and Mossotti's relation. A single permittivity is a mean over directions, and the single index and the reflectance follow from the mean electronic permittivity. The principal indices are listed lowest first, and the birefringence is their spread.", "Tensors have x along a and y in the plane of a and b, and a Born tensor is that of the atom at its site's listed position, with a row for each direction of the field. An element's sites are numbered in the structure's order.", "The listed frequencies are harmonic, at Γ and transverse, with each degenerate set given once. Stability away from Γ wasn't calculated.", "The static permittivity is for a cell that keeps its shape, so it leaves out any part from a piezoelectric strain.", "The remaining notes are on the crystal's structure and ground state.", "The gap in r²SCAN is typically 20 to 30% too narrow, by our tests."], "structure": {"cell": {"a": 4.138, "c": 4.184}, "sites": [["Sr", "1a", 0, 0, 0], ["Zr", "1b", 0.5, 0.5, 0.4603], ["O", "1b", 0.5, 0.5, 0.9435], ["O", "2c", 0.5, 0, 0.4211]], "relaxed_in": "r²SCAN", "starting_structure": "a calculated one from the Materials Project"}, "values": {"static_permittivity": 104, "electronic_permittivity": 4.16, "ionic_permittivity": 100, "refractive_index": 2.04, "principal_refractive_indices": [2.032, 2.045, 2.045], "birefringence": 0.012, "reflectance_below_the_gap": 0.117, "electronic_polarisability_Å3_per_formula_unit": 8.78, "static_permittivity_tensor": [[135, 0, 0], [0, 135, 0], [0, 0, 43.0]], "electronic_permittivity_tensor": [[4.18, 0, 0], [0, 4.18, 0], [0, 0, 4.13]], "born_charges_e": [{"site": "Sr", "mean": 2.51, "tensor": [[2.54, 0, 0], [0, 2.54, 0], [0, 0, 2.46]]}, {"site": "Zr", "mean": 5.79, "tensor": [[5.82, 0, 0], [0, 5.82, 0], [0, 0, 5.72]]}, {"site": "O1", "mean": -2.73, "tensor": [[-1.79, 0, 0], [0, -1.79, 0], [0, 0, -4.61]]}, {"site": "O2", "mean": -2.78, "tensor": [[-1.87, 0, 0], [0, -4.7, 0], [0, 0, -1.79]]}], "infrared_active_frequencies_cm-1": [53, 98, 160, 217, 236, 561, 562], "permittivity_that_each_adds": [78.2, 8.83, 0.34, 7.2, 3.44, 1.45, 0.68], "other_optical_frequencies_cm-1": [180], "highest_polar_longitudinal_frequency_cm-1": 759}, "measured": ["Measured on SrZrO3 (Pnma): static permittivity 30 (ceramic, at 11 GHz).", "Measured on SrZrO3 (perovskite, Pnma): static permittivity 30 (ceramic).", "Measured on SrZrO3 (Pnma): static permittivity 38 (ceramic, 293 K)."], "ground_state": {"method": "r²SCAN", "program": "dft", "energy_above_hull_meV_per_atom": 49, "magnetic_order": "none"}, "notes_on_the_results": {"notes": ["Of the 100 that the ions add to the mean permittivity, 78.2 comes from the vibration at 53 cm⁻¹ (kinetic energy 50% Sr and 44% O) and 8.83 from that at 98 cm⁻¹ (56% Sr, 34% O and 10% Zr). The polar vibrations' mean frequency, weighted by what each adds and taken over inverse squares, is 59 cm⁻¹.", "The lowest optical vibration's kinetic energy is 50% Sr and 44% O, and the highest one's 97% O.", "The remaining notes are on the crystal's structure and ground state.", "The crystal lies 49 meV per atom above another structure of this formula, a measured one (COD 1528398) in space group Pnma."]}, "run_times": {"this_property": ["r²SCAN DFPT Γ-point phonons, permittivity and Born charges with their ground state (5 atoms, 128 k-points, further k-points of its own for the field's response): 13 s on 4 vCPUs (AMD EPYC)."]}}